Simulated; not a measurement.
{"series": "Li through sheets with a six-atom hole (one ring)", "what_changes": "the sheet", "about": "These values are gathered from the members' own records, and the series may have further members that aren't given here. A pair of members is compared in the methods that have both. The methods disagree on it if two put it in opposite orders, each by more than any stated margin, and it's otherwise too close to tell if one is within that margin. Signs are counted likewise. A percentage is null where the mean size is within the margin. Agreement between methods doesn't show that they're right.", "quantities": [{"quantity": "the barrier for one neutral atom to pass through, from where it lands on the upper face (0 where it falls into the opening; a low one can hide a deep trap, as it leaves out the energy to get away), in eV", "methods_and_checks": ["Plane-wave PAW DFT in our DFT code, on a neutral, free-standing sheet. r²SCAN+rVV10 (in TaS₂ and NbS₂, rev-vdW-DF2) relaxed the minima and paths, which the learned potential PET-MAD-S 1.6 proposed, and the other functionals are single points at its structures. The barriers are unchecked, as we found no measured one for a metal's passage through a known opening. Against related measurements, mostly on supported sheets or bulk crystals, r²SCAN+rVV10 missed two of our marks. Taking a top under the free atom's energy plus 0.3 eV as passable, it gave 4 of 5 reported outcomes (3 of them inferred with DFT's help), but not the only one that was blocked, Au at bilayer silica. For K on graphene it gave a binding 46% (0.46 eV) stronger, and a height just over 7% lower, than those on graphite, against marks of 25% and 7%. It met our marks on 6 bond lengths in graphene's holes (1.2% off on average; 4 are EXAFS fits of N-doped carbon powders) and on adatoms' sites and magnetism (5 of 6 right, but not Co's site). The search can miss a lower path or minimum. A second one, with other random starts and twice the effort, moved 5 of 58 random cases' barriers by over 0.1 eV: one down by 0.4 eV (53%), and four up by 8 to 14%. Another learned potential led DFT to a barrier over 0.1 eV lower in 2 of 27 (by 4 to 5%), and to such a deeper minimum in 1 of 28 (by 7% of its binding). Cells about twice as large moved 10 barriers by 0.05 eV on average (1.5% of their mean, but 45% of the smallest), and their binding energies by up to 7%, though the cases that depend most on the k-mesh weren't among them. In 4 cases VASP, on the same structures, differed by up to 0.02 eV in the barrier (at most 8%) and up to 0.13 eV in the binding energy (29% of that one)."], "members": [{"member": "graphene", "note": "From above the atom relaxes as far as it does from below, so no barrier was found on the way in. What holds it back is the depth of its minimum. In r²SCAN+rVV10 the opening holds the atom 2.2 eV more tightly than the perfect sheet does, so getting away costs more than passing.", "r²SCAN+rVV10": 0.0}, {"member": "monolayer h-BN", "note": "From above the atom relaxes as far as it does from below, so no barrier was found on the way in. What holds it back is the depth of its minimum. In r²SCAN+rVV10 the opening holds the atom 3.5 eV more tightly than the perfect sheet does, so getting away costs more than passing.", "r²SCAN+rVV10": 0.0}]}, {"quantity": "the atom's binding energy in the deepest minimum that was found at the opening with the sheet's atoms in their places, from the free atom (positive where it binds), in eV", "methods_and_checks": ["Plane-wave PAW DFT in our DFT code, on a neutral, free-standing sheet. r²SCAN+rVV10 (in TaS₂ and NbS₂, rev-vdW-DF2) relaxed the minima and paths, which the learned potential PET-MAD-S 1.6 proposed, and the other functionals are single points at its structures. The barriers are unchecked, as we found no measured one for a metal's passage through a known opening. Against related measurements, mostly on supported sheets or bulk crystals, r²SCAN+rVV10 missed two of our marks. Taking a top under the free atom's energy plus 0.3 eV as passable, it gave 4 of 5 reported outcomes (3 of them inferred with DFT's help), but not the only one that was blocked, Au at bilayer silica. For K on graphene it gave a binding 46% (0.46 eV) stronger, and a height just over 7% lower, than those on graphite, against marks of 25% and 7%. It met our marks on 6 bond lengths in graphene's holes (1.2% off on average; 4 are EXAFS fits of N-doped carbon powders) and on adatoms' sites and magnetism (5 of 6 right, but not Co's site). The search can miss a lower path or minimum. A second one, with other random starts and twice the effort, moved 5 of 58 random cases' barriers by over 0.1 eV: one down by 0.4 eV (53%), and four up by 8 to 14%. Another learned potential led DFT to a barrier over 0.1 eV lower in 2 of 27 (by 4 to 5%), and to such a deeper minimum in 1 of 28 (by 7% of its binding). Cells about twice as large moved 10 barriers by 0.05 eV on average (1.5% of their mean, but 45% of the smallest), and their binding energies by up to 7%, though the cases that depend most on the k-mesh weren't among them. In 4 cases VASP, on the same structures, differed by up to 0.02 eV in the barrier (at most 8%) and up to 0.13 eV in the binding energy (29% of that one)."], "members": [{"member": "graphene", "r²SCAN+rVV10": 3.56, "HSE06+rVV10": 3.61, "rev-vdW-DF2": 3.92, "RPBE": 3.57}, {"member": "monolayer h-BN", "r²SCAN+rVV10": 3.68, "HSE06+rVV10": 3.59, "rev-vdW-DF2": 3.5, "RPBE": 3.29}], "agreement": {"margin": 0.1, "all methods": {"on_each_member's_sign": {"agree": 2, "disagree": 0}, "on_each_pair's_order": {"agree": 0, "disagree": 1}}, "HSE06+rVV10 against r²SCAN+rVV10": {"on_each_member's_sign": {"agree": 2, "disagree": 0}, "on_each_pair's_order": {"agree": 0, "disagree": 0, "too_close_to_tell": 1}, "mean_difference": -0.02, "mean_absolute_difference_as_percent_of_the_mean_size": 1.9, "mean_absolute_difference_in_changes_between_members_as_percent_of_their_mean_size": 116.7}, "rev-vdW-DF2 against r²SCAN+rVV10": {"on_each_member's_sign": {"agree": 2, "disagree": 0}, "on_each_pair's_order": {"agree": 0, "disagree": 1}, "mean_difference": 0.09, "mean_absolute_difference_as_percent_of_the_mean_size": 7.5, "mean_absolute_difference_in_changes_between_members_as_percent_of_their_mean_size": 450.0}, "RPBE against r²SCAN+rVV10": {"on_each_member's_sign": {"agree": 2, "disagree": 0}, "on_each_pair's_order": {"agree": 0, "disagree": 1}, "mean_difference": -0.19, "mean_absolute_difference_as_percent_of_the_mean_size": 5.5, "mean_absolute_difference_in_changes_between_members_as_percent_of_their_mean_size": 333.3}}}]}